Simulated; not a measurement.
{"formula": "Na2MnCr2O6", "space_group": "C2/m", "property": "orbital make-up of the electronic states", "method": {"name": "r²SCAN+U (U = 1.7 eV on Mn and 1 eV on Cr), with Löwdin's projections of the states", "program": "our DFT code", "known_error": "In our tests on eleven compounds of Cr to Ni, VASP's U, which acts on other orbitals than our DFT code's, gave the d states 1 to 9 points more of the valence edge, in one made the lowest empty state another band's, and moved the d states' centre up by up to 0.4 eV and the anion's p down by up to 0.6 in the five where those were compared, while another choice of orbitals often changes a share by 10 to 60% of itself."}, "notes": ["Our DFT code projects the states on free atoms' orbitals, made orthogonal by Löwdin's method, and our own script averages over energy, so counts and shares are approximate.", "A shell's centre is the mean energy of the middle 80% of its filled states, over all its element's atoms, and its marks are the means around their 10% and 90% points. Its count includes its share of the bonds, so a formally empty shell has one too.", "What a shell has below the lowest energy that is counted, as in the 2s bands of N, O and F, is left out, so its count can be short.", "Energies are from the valence-band top, and states are counted down to −12 eV. A shell may have gaps between its marks, so its centre is a mean and needn't be a level. Weight in a distant band can pull a mark far out, and the centre too.", "The U lowers the filled states of the shell that it acts on and raises the empty ones, so these figures depend on its size.", "The shares of the highest filled and the lowest empty state are means over any states that are degenerate with them. Those within 0.3 eV can differ, since a flatter band nearby can outweigh that state.", "The rest of the states lies in shells that aren't named, such as most elements' outer s, or in no orbital, as between the atoms. Most metals' empty p shells aren't projected on, so their neighbours' counts and shares take in part of that weight.", "The remaining notes are on the crystal's structure and ground state.", "In our tests on oxides, the gap in r²SCAN with a U missed measured ones by 0.5 eV on average, and was about as often too wide as too narrow.", "r²SCAN+U can choose the wrong magnetic order, or give one to a crystal that really has none."], "caution": "The crystal's structure or ground state is in some doubt; see the notes after the results.", "structure": {"cell": {"a": 5.064, "b": 8.713, "c": 5.681, "beta": 107.28}, "sites": [["Na", "4g", 0, 0.1682, 0], ["Mn", "2c", 0, 0, 0.5], ["Cr", "4h", 0, 0.3351, 0.5], ["O", "4i", 0.2542, 0, 0.3103], ["O", "8j", 0.2225, 0.1631, 0.6884]], "relaxed_in": "r²SCAN+U (U = 1.7 eV on Mn and 1 eV on Cr)", "starting_structure": "a calculated one from the Alexandria database"}, "values": {"filled_shells": {"Mn 3d": {"electrons_per_atom": 4.8, "centre_eV": -4.33, "lower_mark_eV": -6.2, "upper_mark_eV": -1.8}, "Cr 3d": {"electrons_per_atom": 4.1, "centre_eV": -1.97, "lower_mark_eV": -5.1, "upper_mark_eV": -0.1}, "O 2p": {"electrons_per_atom": 5.0, "centre_eV": -3.26, "lower_mark_eV": -5.3, "upper_mark_eV": -1.3}}, "shares_within_0.3_eV_of_the_valence_band_top_percent": {"Cr 3d": 63, "O 2p": 31, "Mn 3d": 2, "the rest": 3}, "shares_within_0.3_eV_of_the_conduction_band_bottom_percent": {"Mn 3d": 48, "O 2p": 41, "Cr 3d": 5, "the rest": 7}, "shares_of_the_highest_filled_state_percent": {"Cr 3d": 55, "O 2p": 41, "Mn 3d": 1, "the rest": 2}, "shares_of_the_lowest_empty_state_percent": {"Mn 3d": 48, "O 2p": 35, "Cr 3d": 6, "the rest": 11}, "other_spins_edge_below_the_valence_band_top_eV": 0.05, "other_spins_edge_above_the_conduction_band_bottom_eV": 0.86, "top_and_bottom_have_opposite_spins": false}, "ground_state": {"method": "r²SCAN+U", "program": "our DFT code", "energy_above_hull_meV_per_atom": 0, "magnetic_order": "ferrimagnetic", "kind_of_order_is_decided_in_this_method": false}, "notes_on_the_results": {"notes": ["The remaining notes are on the crystal's structure and ground state.", "The magnetic order is undecided, since the lowest states are too close to rank with confidence.", "The gap depends on the order: in r²SCAN+U and on the same k-points, another state, with opposed spins and no net moment, has a gap that is 0.11 eV wider.", "A non-collinear magnetic order, of which none was calculated, is likely to be lower."]}, "run_times": {"this_property": ["Our DFT code, r²SCAN+U single point with density of states (11 atoms, 180 k-points, 1,690-point k-mesh for the density of states, spin-polarised): 2.1 min on 16 vCPUs (Intel Xeon)."]}}